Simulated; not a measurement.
{"formula": "Hf3ZrRu2", "space_group": "P4/mmm", "property": "electric field gradients and quadrupole couplings", "method": {"name": "r²SCAN", "program": "dft", "known_error": "In our tests on 74 crystals, 83 quadrupole couplings of various elements lay typically 10% from the measured ones, and within 25% four times in five, though small ones can be far off."}, "notes": ["Spin–orbit coupling is left out, which can move the gradients at and beside Hf. In our tests it moved some heavy elements' by next to nothing, and Bi's in Bi₂Se₃ by over half."], "caution": "Some of these results are doubtful; see the notes after them.", "values": {"sites": null}, "structure": {"cell": {"a": 3.239, "c": 10.686}, "sites": [["Hf", "1a", 0, 0, 0], ["Hf", "2g", 0, 0, 0.3012], ["Zr", "1d", 0.5, 0.5, 0.5], ["Ru", "2h", 0.5, 0.5, 0.151]], "relaxed_in": "r²SCAN", "starting_structure": "a calculated one from the Alexandria database"}, "ground_state": {"method": "r²SCAN", "program": "dft", "energy_above_hull_meV_per_atom": 41, "magnetic_order": "none"}, "notes_on_the_results": {"notes": ["The gradients are for atoms at rest. Vzz is the tensor's principal value of largest size, in 10²¹ V/m², and η its asymmetry. C_Q is the size of eQVzz/h, for ¹⁷⁷Hf, which has spin 7/2 and Q = +3370 mb (Stone, IAEA, INDC(NDS)-0833, 2021). A site's number counts its element's sites in the structure's order. None is given as a value, since a gradient at Hf didn't settle.", "The gradient at Hf1 didn't settle, since its Vzz of about −0.37 changes by 0.12 on a coarser mesh of k-points.", "At Hf2, Vzz = +2.59 along c and η = 0, so ¹⁷⁷Hf has C_Q = 211 MHz and its highest NQR line at 45.2 MHz. A coarser mesh of k-points changes it by 8%.", "Vzz at other sites: Zr +3.75, Ru −0.45.", "At another element's site that isn't called unsure, a coarser mesh of k-points may change the gradient by up to a quarter, or by 0.04 × 10²¹ V/m² where it is small."]}, "run_times": {"this_property": ["r²SCAN single point with electric field gradients (6 atoms, 3,380 k-points): 14 s on 16 vCPUs (AMD EPYC).", "r²SCAN single point with electric field gradients (6 atoms, 1,568 k-points): 27 s on 4 vCPUs (AMD EPYC).", "Together these used 5.5 vCPU-minutes."]}}